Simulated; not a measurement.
{"formula": "ScAgAu4", "space_group": "C2/m", "property": "Mössbauer parameters", "of": {"nucleus": "197Au"}, "method": {"name": "r²SCAN", "program": "dft", "known_error": "Those of linear gold(I) were 11 to 38% too small, and those of square-planar gold(III) up to 1.9 mm/s off, most of all where the measured one is near zero."}, "notes": ["Spin–orbit coupling is left out, which can move the gradients at and beside Au. In our tests it moved some heavy elements' by next to nothing, and Bi's in Bi₂Se₃ by over half.", "The line was fitted to shifts from −1.47 to +2.45 mm/s, so one outside that range may be further off."], "values": {"sites": {"Au1": {"isomer_shift_mm_per_s": null, "quadrupole_splitting_mm_per_s": -0.88, "Vzz_1e21_V_per_m2": -8.23, "asymmetry": 0.19, "Vzz_axis": "at 16° to its shortest bond (to Au)"}, "Au2": {"isomer_shift_mm_per_s": null, "quadrupole_splitting_mm_per_s": -1.28, "Vzz_1e21_V_per_m2": -12.1, "asymmetry": 0.03, "Vzz_axis": "along a"}}}, "structure": {"cell": {"a": 9.338, "b": 3.778, "c": 6.531, "beta": 109.84}, "sites": [["Sc", "2a", 0, 0, 0], ["Ag", "2c", 0, 0, 0.5], ["Au", "4i", 0.3351, 0, 0.1663], ["Au", "4i", 0.3379, 0, 0.6707]], "relaxed_in": "r²SCAN", "starting_structure": "a calculated one from the Alexandria database"}, "ground_state": {"method": "r²SCAN", "program": "dft", "energy_above_hull_meV_per_atom": 71, "magnetic_order": "none"}, "notes_on_the_results": {"notes": ["The parameters are for atoms at rest. Velocities are for the γ ray of 77.3 keV. The splitting has the sign of eQVzz, for the ground level's tabulated quadrupole moment Q of +547 mb (Stone, IAEA, INDC(NDS)-0833, 2021). A site's number counts its element's sites in the structure's order.", "At Au1 the isomer shift comes out as +2.78 mm/s.", "At Au2 the isomer shift comes out as +2.38 mm/s.", "By Löwdin's projections in the DFT code, Au1's d orbitals hold 9.70 electrons, and dxy + dx²−y² − (dxz + dyz)/2 − dz² is +0.01, with z along the axis of Vzz; Au2's d orbitals hold 9.73 electrons, and dxy + dx²−y² − (dxz + dyz)/2 − dz² is −0.02, with z along the axis of Vzz. These counts move charge from anions to cations, so they compare only between sites with like neighbours, and to about 0.03 electron. A positive imbalance makes Vzz more positive, but uneven p orbitals, which aren't counted, often outweigh it.", "The isomer shift is against a source in Pt, from the density at the nucleus by a straight line that is fitted to the measured shifts of 12 sites. It misses those by nearly a fifth of their range, so the shift isn't given as a value."]}, "run_times": {"this_property": ["r²SCAN single point with electric field gradients (6 atoms, 4,224 k-points): 37 s on 16 vCPUs (Intel Xeon).", "r²SCAN single point with electric field gradients on a coarser k-mesh as a check (6 atoms, 1,728 k-points): 82 s on 4 vCPUs (Intel Xeon).", "r²SCAN single point (6 atoms, 972 k-points): 23 s on 16 vCPUs (Intel Xeon).", "Together these used 21 vCPU-minutes."]}}